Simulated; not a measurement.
{"subject": "Diffusion of one Sn adatom at a close-packed step of Au(100)", "series": ["Adatoms at a close-packed step of Au(100), in which the adatom changes", "Sn adatoms at a close-packed step of metals' fcc (100) faces, in which the substrate's metal changes"], "substrate": "The cell has Au₈₀ and one adatom, in 11.60 × 13.29 Å at 84°, and is 24.1 Å high. It was cut from the fcc crystal (a = 4.101 Å in r²SCAN+rVV10), with close-packed rows along x, and its lowest 40 atoms are held. The slab is the vicinal (9 1 1) face, whose straight steps have no kinks and lie only four or five rows apart. The clean slab was relaxed in each semilocal method, also from one random shake, which found nothing lower by over 0.02 eV. No other reconstruction was tried, whatever the real face does.", "method": {"r²SCAN+rVV10": "Plane-wave PAW in the DFT code, with a cutoff of 450 eV (the middle of a smooth one), 3 × 3 k-points centred on Γ, Gaussian smearing of 0.15 eV extrapolated to zero, and a dipole correction. Sites and saddles were run without spin, unless a test of each found a lower magnetic state. Each site and saddle is converged to 0.03 eV/Å on DFT's own forces, and each saddle's DFT curvature along its path is negative or nearly zero, unless a doubt says otherwise. Forces had an SCF tolerance of 1e-6 eV an atom, which is looser than the default. Each energy had the default, and the program's search for lower electronic states.", "PBEsol": "Converged in the same way at its own lattice constant (-0.4%), with a cutoff of 420 eV. Its points began at r²SCAN+rVV10's, and it had no search of its own for other sites or paths.", "RPBE": "Converged in the same way at its own lattice constant (+2.4%), with a cutoff of 420 eV. Its points began at r²SCAN+rVV10's, and it had no search of its own for other sites or paths.", "search": "The learned potential PET-MAD-S v1.6.0, corrected to this case's 44 r²SCAN+rVV10 points, proposed the structures. From 19 unlike places it found 4 sites and traced 6 paths between sites, and 1 exchange with one surface atom, of which DFT followed the lowest if it came within about 0.6 eV of the hops. Every energy here is DFT's, but which sites a saddle joins, and the stability of each point in other directions, rest on that corrected potential.", "left_out": "The energies have no zero-point or thermal part, and no spin–orbit coupling. The cell is neutral, and the surface has no defects but those named."}, "known_errors": ["Against 5 measured barriers along steps, r²SCAN+rVV10's median error is 35% (0.27 eV), and against 10 measured Ehrlich–Schwoebel barriers it is 0.15 eV (120% of their mean size), with 0.68 eV the worst. PBEsol's are 39% and 136%, and RPBE's 30% and 98%. Always guessing the median measured value would err by 18% and 0.05 eV (44%), so both miss our marks. It was noticed afterwards that one measured descent probably counts from a trap at the step's brink. Counted so, r²SCAN+rVV10's median error falls to 0.10 eV (85%), which still misses. Real steps have kinks, at which descent can be easier. On flat faces, mostly of metals, r²SCAN+rVV10's barriers have a median error of 26% against 87 measurements, which misses our mark of 20%.", "Against 26 measured adsorption energies of metal atoms, nearly all on metals, r²SCAN+rVV10's median error is 26% (0.53 eV; always guessing the measured median gives 15%), and it binds too strongly in 21. That misses our mark of 10%.", "A harder search from other starts, begun on another potential, was made for 7 random cases of this sort (1 slower one had not ended, and may do worse). It changed none of 27 barriers by over 0.03 eV, and 1 more had a value in only one of the searches. Rearranged structures are only met by chance, and it met one over 0.1 eV below the usual search's lowest in none of those cases.", "In 4 random cases at steps, one more layer with a finer k-mesh and more vacuum changed barriers by a mean of 0.02 eV (4% of their mean size) and at most 0.05 eV, and adsorption energies by a mean of 0.01 eV (1% or less of their mean size) and at most 0.01 eV. It changed one case's Ehrlich–Schwoebel barriers by more, from +0.09 to -0.06 eV by a hop, and from -0.07 to -0.16 by exchange. Wider terraces weren't tried. "], "meanings": "An adsorption energy is from the clean slab and the free atom, and is negative where the atom binds. The terrace's hop runs along the step, between the first and second rows behind the edge's own. A barrier for descending counts from the lowest site at the brink, or from the terrace's if the brink has none. An Ehrlich–Schwoebel barrier is the descent's saddle less that of the terrace's hop. In an exchange the adatom takes the place of an atom of the edge, and pushes it out to the step's foot. Exchange on the terrace and along the foot isn't covered, though on some (100) faces it is the terrace's easier move.", "energies_eV": {"barrier for hopping on the terrace": {"r²SCAN+rVV10": 0.746, "PBEsol": 0.763, "RPBE": 0.648}, "barrier for hopping along the step's foot": {"r²SCAN+rVV10": 0.395, "PBEsol": 0.409, "RPBE": 0.335}, "barrier for descending by a hop": {"r²SCAN+rVV10": 0.917, "PBEsol": 0.947, "RPBE": 0.762}, "Ehrlich–Schwoebel barrier, by a hop": {"r²SCAN+rVV10": 0.164, "PBEsol": 0.18, "RPBE": 0.094}, "barrier for descending by exchange": {"r²SCAN+rVV10": 0.646, "PBEsol": 0.661, "RPBE": 0.5}, "Ehrlich–Schwoebel barrier, by exchange": {"r²SCAN+rVV10": -0.107, "PBEsol": -0.106, "RPBE": -0.168}, "energy at the step's foot, from the terrace": {"r²SCAN+rVV10": -0.03, "PBEsol": -0.044, "RPBE": 0.038}, "adsorption energy at the step's foot": {"r²SCAN+rVV10": -4.409, "PBEsol": -4.596, "RPBE": -3.474}}, "agreement_between_methods": ["The barrier for hopping along the step's foot spans 0.074 eV among these 3 methods, or 19% of their mean size.", "They disagree on the sign of the energy at the step's foot, from the terrace.", "The adsorption energy at the step's foot spans 1.122 eV among these 3 methods, or 27% of their mean size.", "Of descent by a hop and descent by exchange, descent by exchange is lower in r²SCAN+rVV10, PBEsol and RPBE."], "rates_per_second": {"about": "At 25, 100, 250 and 400 °C, for crossing one copy of that saddle from the site that its barrier counts from, by transition-state theory with no tunnelling or recrossing. Every method takes r²SCAN+rVV10's prefactors, which treat the adatom alone, on a held slab, as a quantum harmonic oscillator. The prefactors haven't been checked against measurements, and an error of 0.1 eV in a barrier changes a rate 49-fold at 25 °C and 5.6-fold at 400 °C.", "hopping on the terrace": {"prefactor": "2.2e12, 2.2e12, 2.2e12, 2.2e12 (from vibrations of 2.8, 3.0 and 3.7 THz at the site, and 3.3 and 4.4 THz across the saddle)", "r²SCAN+rVV10": "5.3e-1, 1.8e2, 1.4e5, 5.6e6", "PBEsol": "2.7e-1, 1.1e2, 9.6e4, 4.2e6", "RPBE": "2.4e1, 3.8e3, 1.2e6, 3.0e7", "fastest_over_slowest": "88, 36, 13, 7.3"}, "hopping along the step's foot": {"prefactor": "2.5e12, 2.5e12, 2.5e12, 2.5e12 (from vibrations of 2.5, 2.7 and 3.4 THz at the site, and 2.4 and 3.9 THz across the saddle)", "r²SCAN+rVV10": "5.3e5, 1.2e7, 3.9e8, 2.8e9", "PBEsol": "3.1e5, 7.5e6, 2.9e8, 2.2e9", "RPBE": "5.5e6, 7.5e7, 1.5e9, 7.8e9", "fastest_over_slowest": "18, 10, 5.2, 3.6"}, "descending by a hop": {"prefactor": "2.0e12, 2.0e12, 2.0e12, 2.0e12 (from vibrations of 2.9, 2.9 and 3.7 THz at the site, and 3.5 and 4.5 THz across the saddle)", "r²SCAN+rVV10": "6.4e-4, 8.3e-1, 3.0e3, 2.7e5", "PBEsol": "2.0e-4, 3.3e-1, 1.5e3, 1.6e5", "RPBE": "2.7e-1, 1.0e2, 9.2e4, 4.0e6", "fastest_over_slowest": "1.3e3, 3.2e2, 61, 24"}, "descending by exchange": {"prefactor": "2.2e12, 2.2e12, 2.2e12, 2.2e12 (assumed to be that for hopping on the terrace, so these rates may be tenfold off or more)", "r²SCAN+rVV10": "2.6e1, 4.1e3, 1.3e6, 3.1e7", "PBEsol": "1.4e1, 2.5e3, 9.2e5, 2.4e7", "RPBE": "7.6e3, 3.8e5, 3.3e7, 3.9e8", "fastest_over_slowest": "5.3e2, 1.5e2, 36, 16"}}, "sites_and_saddles_in_r²SCAN+rVV10": {"terrace site": {"nearest_neighbours_A": "1 Au at 2.72, 3 Au at 2.73", "distance_beyond_the_edge's_row_A": -4.26, "height_over_the_edge's_row_A": 1.88, "most_displaced_atom_of_the_slab": "Au, by 0.14 Å", "adatom's_Bader_charge_e": 0.72, "adatom's_Hirshfeld_moment_muB": 0.0, "change_in_the_work_function_eV": -0.17, "atoms_around_the_adatom_A": "Sn 0.00 0.00 0.00; Au -1.54 -1.22 -1.89; Au 1.54 1.72 -1.46; Au 1.55 -1.23 -1.89; Au -1.54 1.73 -1.45; Au 0.01 0.57 -3.72"}, "saddle on the terrace": {"energy_over_the_terrace_site_eV": 0.746, "nearest_neighbours_A": "2 Au at 2.60", "distance_beyond_the_edge's_row_A": -4.24, "height_over_the_edge's_row_A": 2.15, "most_displaced_atom_of_the_slab": "Au, by 0.26 Å", "adatom's_Bader_charge_e": 0.73, "adatom's_Hirshfeld_moment_muB": 0.0, "change_in_the_work_function_eV": -0.27, "adatom's_rough_share_of_the_motion_along_the_path": 0.92, "atoms_around_the_adatom_A": "Sn 0.00 0.00 0.00; Au 0.01 1.93 -1.74; Au 0.00 -1.35 -2.22; Au -2.87 1.69 -1.76; Au 2.89 1.67 -1.76; Au -2.87 -1.13 -2.17; Au 2.88 -1.15 -2.18"}, "site at the brink": {"energy_over_the_terrace_site_eV": -0.007, "nearest_neighbours_A": "1 Au at 2.72, 1 Au at 2.73, 2 Au at 2.74", "distance_beyond_the_edge's_row_A": -1.36, "height_over_the_edge's_row_A": 1.81, "most_displaced_atom_of_the_slab": "Au, by 0.15 Å", "adatom's_Bader_charge_e": 0.7, "adatom's_Hirshfeld_moment_muB": 0.0, "change_in_the_work_function_eV": -0.16, "atoms_around_the_adatom_A": "Sn 0.00 0.00 0.00; Au -1.53 -1.30 -1.83; Au 1.54 -1.31 -1.83; Au 1.51 1.70 -1.53; Au -1.51 1.70 -1.53; Au 0.00 0.60 -3.72"}, "saddle of the descent by a hop": {"energy_over_the_terrace_site_eV": 0.91, "nearest_neighbours_A": "2 Au at 2.58", "distance_beyond_the_edge's_row_A": 0.6, "height_over_the_edge's_row_A": 1.93, "most_displaced_atom_of_the_slab": "Au, by 0.24 Å", "adatom's_Bader_charge_e": 0.73, "adatom's_Hirshfeld_moment_muB": 0.0, "change_in_the_work_function_eV": -0.33, "adatom's_rough_share_of_the_motion_along_the_path": 0.97, "atoms_around_the_adatom_A": "Sn 0.00 0.00 0.00; Au 1.67 -0.30 -1.94; Au -1.68 -0.32 -1.93; Au 0.00 1.64 -3.36; Au 1.45 -3.12 -2.32; Au -1.45 -3.13 -2.31"}, "saddle of the descent by exchange": {"energy_over_the_terrace_site_eV": 0.639, "nearest_neighbours_A": "1 Au at 2.66, 1 Au at 2.71, 1 Au at 2.73, 1 Au at 3.09", "distance_beyond_the_edge's_row_A": -0.39, "height_over_the_edge's_row_A": 0.94, "most_displaced_atom_of_the_slab": "Au, by 2.08 Å, with its neighbours 1 Au at 2.63, 1 Sn at 2.66, 1 Au at 2.74 Å", "adatom's_Bader_charge_e": 0.78, "adatom's_Hirshfeld_moment_muB": 0.0, "change_in_the_work_function_eV": -0.17, "adatom's_rough_share_of_the_motion_along_the_path": 0.3, "atoms_around_the_adatom_A": "Sn 0.00 0.00 0.00; Au -0.73 2.54 -0.36; Au -0.55 -2.38 -1.17; Au 2.57 0.50 -0.78; Au 0.92 -0.46 -2.92; Au -3.36 0.58 -0.85; Au -1.88 -0.48 -2.93; Au 2.41 -2.33 -1.22; Au 1.07 2.42 -2.41; Au -2.11 2.43 -2.59"}, "site at the step's foot": {"energy_over_the_terrace_site_eV": -0.03, "nearest_neighbours_A": "2 Au at 2.79, 2 Au at 2.80, 1 Au at 2.93", "distance_beyond_the_edge's_row_A": 3.04, "height_over_the_edge's_row_A": 0.02, "most_displaced_atom_of_the_slab": "Au, by 0.18 Å", "adatom's_Bader_charge_e": 0.73, "adatom's_Hirshfeld_moment_muB": 0.0, "change_in_the_work_function_eV": -0.14, "atoms_around_the_adatom_A": "Sn 0.00 0.00 0.00; Au 1.51 1.77 -1.54; Au -1.52 1.76 -1.54; Au 1.56 -1.08 -2.05; Au -1.57 -1.08 -2.04; Au 0.00 -2.90 -0.45; Au 0.00 0.55 -3.88"}, "saddle along the step's foot": {"energy_over_the_terrace_site_eV": 0.365, "nearest_neighbours_A": "1 Au at 2.69, 1 Au at 2.83, 1 Au at 2.84, 1 Au at 2.87", "distance_beyond_the_edge's_row_A": 2.55, "height_over_the_edge's_row_A": 0.45, "most_displaced_atom_of_the_slab": "Au, by 0.37 Å", "adatom's_Bader_charge_e": 0.72, "adatom's_Hirshfeld_moment_muB": 0.0, "change_in_the_work_function_eV": -0.15, "adatom's_rough_share_of_the_motion_along_the_path": 0.82, "atoms_around_the_adatom_A": "Sn 0.00 0.00 0.00; Au -0.05 -0.58 -2.63; Au -0.05 2.20 -1.78; Au 1.43 -2.33 -0.77; Au -1.51 -2.31 -0.78; Au 2.89 -0.45 -2.28; Au -3.00 -0.45 -2.29; Au 2.85 2.33 -1.96"}}, "clean_surface": {"work_function_eV": {"r²SCAN+rVV10": 5.13, "PBEsol": 5.18, "RPBE": 4.89}}, "free_atom": {"moment_muB": {"r²SCAN+rVV10": 2.0, "PBEsol": 2.0, "RPBE": 2.0}, "has_fractional_occupations_in": ["PBEsol"]}, "run_times": ["r²SCAN+rVV10 relaxation of a bulk metal in the DFT code (1 atoms): 8 s on 8 vCPUs (AMD EPYC).", "r²SCAN+rVV10 relaxation of a clean slab (80 atoms): 1,035 s on 16 vCPUs (AMD EPYC 9755).", "search for sites and paths on the learned potential PET-MAD-S v1.6.0 (81 atoms): 309 s on 8 vCPUs (Intel Xeon).", "r²SCAN+rVV10 single points that steer the search in the DFT code, 6 runs (81 atoms): 12 to 24 s each on one H100.", "search for sites and paths on the learned potential PET-MAD-S v1.6.0, corrected to the DFT points so far, 5 runs (81 atoms): 185 to 442 s each on 8 vCPUs (AMD EPYC, Intel Xeon).", "r²SCAN+rVV10 points that settle a minimum, and its search for lower states, in the DFT code, 4 runs (81 atoms): 39 to 52 s each on one H100.", "r²SCAN+rVV10 points that settle a saddle, and its search for lower states, in the DFT code, 5 runs (81 atoms): 44 to 95 s each on one H100.", "r²SCAN+rVV10 single point of a clean slab, with the search for lower states, in the DFT code (80 atoms): 721 s on 16 vCPUs (AMD EPYC).", "r²SCAN+rVV10 states of a free atom in the DFT code (1 atoms): 148 s on 8 vCPUs (AMD EPYC).", "r²SCAN+rVV10 single points for the adatom's vibrations in the DFT code, 6 runs (81 atoms): 25 to 40 s each on one H100.", "PBEsol relaxation of a bulk metal in the DFT code (1 atoms): 7 s on 8 vCPUs (AMD EPYC).", "PBEsol relaxation of a clean slab, 2 runs (80 atoms): 87 to 817 s each on 16 vCPUs (Intel Xeon 6975P-C, Intel Xeon Platinum 8488C).", "PBEsol single point of a clean slab, with the search for lower states, in the DFT code (80 atoms): 424 s on 16 vCPUs (Intel Xeon 6975P-C).", "PBEsol states of a free atom in the DFT code (1 atoms): 70 s on 8 vCPUs (AMD EPYC).", "PBEsol points that settle a minimum, and its search for lower states, in the DFT code, 3 runs (81 atoms): 27 to 32 s each on one H100.", "PBEsol points that settle a saddle, and its search for lower states, in the DFT code, 4 runs (81 atoms): 31 to 57 s each on one H100.", "RPBE relaxation of a bulk metal in the DFT code (1 atoms): 7 s on 8 vCPUs (AMD EPYC).", "RPBE relaxation of a clean slab, 2 runs (80 atoms): 122 to 603 s each on 16 vCPUs (AMD EPYC 9755).", "RPBE single point of a clean slab, with the search for lower states, in the DFT code (80 atoms): 672 s on 16 vCPUs (AMD EPYC 9755).", "RPBE states of a free atom in the DFT code (1 atoms): 39 s on 8 vCPUs (AMD EPYC).", "RPBE points that settle a minimum, and its search for lower states, in the DFT code, 3 runs (81 atoms): 28 to 30 s each on one H100.", "RPBE points that settle a saddle, and its search for lower states, in the DFT code, 4 runs (81 atoms): 30 to 56 s each on one H100."]}